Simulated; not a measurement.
{"formula": "Ba4SrSn5O15", "space_group": "R-3m", "property": "relaxed structure and formation energy", "method": {"name": "r²SCAN", "program": "dft", "known_error": "On oxides and halides in our tests, it missed measured formation enthalpies by 0.07 eV per atom and volumes by 1% on average. Its competing phases and elements may have used any of our builds. Put on one zero, their energies agreed within 0.13 meV per atom in nine of ten, but about one magnetic run in fifty ended in another state."}, "notes": ["A learned potential took the relaxation's first steps, and DFT finished it. No distortion of lower symmetry was looked for, except any that an order of spins or orbitals brings, so the crystal may be unstable against one.", "The values with spin–orbit coupling rest on a further run, with no atom moved. All the others leave it out.", "The hull is built from a list of measured and predicted phases of these elements, in the same method. Most of those were relaxed by a learned potential and then loosely by DFT, which in a few left the potential's cell as it was.", "A label such as Ba1 counts that element's sites, in the structure's order.", "The formation energy is relative to bcc Ba, fcc Sr (ferromagnetic in r²SCAN, unlike the real metal; the moments lower that metal by about 8 meV per Sr atom), grey Sn and O₂ molecules.", "The relaxed crystal is itself among the listed phases, one from the Materials Project.", "The gap of an oxide of Zn, Cd, In or tetravalent Sn in r²SCAN is often half the real one."], "caution": "Some of these results are doubtful; see the notes after them.", "values": {"formation_energy_eV_per_atom": -2.458, "energy_above_hull_meV_per_atom": 8, "cohesive_energy_eV_per_atom": 5.21, "band_gap_eV": 1.68, "density_g_per_cm3": 7.0, "volume_Å3_per_atom": 13.96, "magnetic_order": "none", "formation_energy_with_spin_orbit_eV_per_atom": -2.453, "band_gap_with_spin_orbit_eV": 1.68, "dimensions_of_bonding": 3, "is_polar": false, "nearest_neighbours_Å": {"Sn–O": 2.05, "Sr–O": 2.87, "Ba–O": 2.89}, "neighbours": {"Ba1 and Ba2": "12 O at 2.89 to 2.95 Å [BaO₁₂ cuboctahedron]", "Sr": "12 O (6 at 2.87 and 6 at 2.91 Å) [SrO₁₂ cuboctahedron]", "Sn1, Sn2 and Sn3": "6 O at 2.05 to 2.06 Å [SnO₆ octahedron]", "O1": "2 Sn at 2.05 Å (180° apart), 2 Ba at 2.89 Å and 2 Sr at 2.91 Å", "O2": "2 Sn at 2.06 Å (178° apart), 1 Sr at 2.87 Å and 3 Ba (2 at 2.91 and 1 at 2.95 Å)", "O3": "2 Sn at 2.06 Å (180° apart) and 4 Ba (3 at 2.91 and 1 at 2.92 Å)"}, "shortest_distances_of_other_pairs_Å": {"Ba–Sn": 3.53, "Sr–Sn": 3.55}, "lowest_mixture_of_other_formulas": [{"formula": "BaSnO3", "space_group": "Pm-3m", "share_of_atoms": 0.8, "formation_energy_eV_per_atom": -2.463, "structure_is_from": "the Materials Project"}, {"formula": "SrSnO3", "space_group": "Pnma", "share_of_atoms": 0.2, "formation_energy_eV_per_atom": -2.482, "structure_is_from": "the Materials Project"}], "energy_above_that_mixture_meV_per_atom": 8}, "structure": {"cell": {"a": 5.824, "c": 35.637}, "sites": [["Ba", "6c", 0, 0, 0.2], ["Ba", "6c", 0, 0, 0.3994], ["Sr", "3a", 0, 0, 0], ["Sn", "3b", 0, 0, 0.5], ["Sn", "6c", 0, 0, 0.0995], ["Sn", "6c", 0, 0, 0.3003], ["O", "9e", 0.5, 0, 0], ["O", "18h", 0.1648, 0.8352, 0.9344], ["O", "18h", 0.1665, 0.8335, 0.1332]], "relaxed_in": "r²SCAN", "before_relaxation": {"source": "a calculated one from the Materials Project", "space_group": "R-3m", "cell": {"a": 5.906, "c": 36.156}, "sites": [["Ba", "6c", 0, 0, 0.2], ["Ba", "6c", 0, 0, 0.3999], ["Sr", "3a", 0, 0, 0], ["Sn", "3b", 0, 0, 0.5], ["Sn", "6c", 0, 0, 0.0998], ["Sn", "6c", 0, 0, 0.3001], ["O", "9e", 0.5, 0, 0], ["O", "18h", 0.1658, 0.8342, 0.9338], ["O", "18h", 0.1666, 0.8334, 0.1333]]}}, "notes_on_the_results": {"notes": ["Through its 12 O, Ba1 shares faces with 6 Ba and 8 Sn, and corners with 9 Ba and 3 Sr. Through its 12 O, Ba2 shares faces with 3 Ba, 3 Sr and 8 Sn, and corners with 12 Ba. Through its 12 O, Sr shares faces with 6 Ba and 8 Sn, and corners with 6 Ba and 6 Sr. Through its 6 O, Sn1 shares faces with 8 Ba, and corners with 6 Sn (Sn–O–Sn 180°). Through its 6 O, Sn2 shares faces with 7 Ba and 1 Sr, and corners with 6 Sn (Sn–O–Sn 178 to 180°). Through its 6 O, Sn3 shares faces with 5 Ba and 3 Sr, and corners with 6 Sn (Sn–O–Sn 178 to 180°).", "Another structure of this formula, one from the Materials Project in space group P4/mmm, lies 1 meV per atom below the crystal, which counts as a tie, and has nearly the same volume.", "No moments survive from a start with parallel spins.", "Whether the band gap is direct is left open, since the calculated cell is nearly 5 copies of a smaller one, whose bands it folds together."]}, "run_times": {"relaxation_and_ground_state": ["The learned potential PET-MAD, first guess at the structure, which DFT may not use (25 atoms): 13 s on 4 vCPUs (AMD EPYC).", "r²SCAN single point, 2 runs (25 atoms): 7 s (25 k-points) and 19 s (32 k-points, spin-polarised) on 4 vCPUs (AMD EPYC).", "r²SCAN single point (25 atoms, 196 k-points): 11 s on 16 vCPUs (AMD EPYC).", "r²SCAN relaxation (25 atoms, 32 k-points, 4 steps): 8 s on 16 vCPUs (AMD EPYC).", "r²SCAN single point with band energies (25 atoms, 32 k-points, bands at 39 k-points): 12 s on 16 vCPUs (AMD EPYC).", "r²SCAN single point with band energies (25 atoms, 32 k-points, bands at 6 k-points): 9 s on 4 vCPUs (AMD EPYC).", "r²SCAN+SOC single point with band energies (25 atoms, 25 k-points, bands at 8 k-points): 15 s on 16 vCPUs (AMD EPYC).", "Together these used 15 vCPU-minutes."]}}